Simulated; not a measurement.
{"formula": "TlBa2YO5", "space_group": "Cmc2_1", "property": "refractive index and optical absorption", "method": {"name": "r²SCAN by independent particles, moved to HSE06's gap, without excitons, local fields, phonons or spin–orbit coupling", "program": "dft", "known_error": "In our tests on 54 crystals with direct gaps over 1.2 eV, it missed the refractive index measured below the gap by 3% on average, while Abbe numbers were about a quarter too high, and absorption near the edge was often only half the measured."}, "notes": ["If p, d or f levels of Tl form a band edge, spin–orbit coupling mixes them, which can brighten a weak or forbidden transition, though not one that parity forbids, and can shrink the spread between polarisations.", "The onsets share the error of HSE06's gap. In our tests on 150 semiconductors to which it gave 1 to 4 eV, HSE06 missed the measured gap by 0.3 eV on average, and was up to about 1 eV too narrow in ionic ones.", "The remaining notes are on the crystal's structure and ground state.", "The gap in r²SCAN is typically 20 to 30% too narrow, by our tests."], "structure": {"cell": {"a": 3.582, "b": 14.831, "c": 11.49}, "sites": [["Tl", "4a", 0, 0.0209, 0], ["Ba", "4a", 0, 0.3601, 0.1741], ["Ba", "4a", 0, 0.3893, 0.7688], ["Y", "4a", 0, 0.2824, 0.4543], ["O", "4a", 0, 0.0061, 0.6812], ["O", "4a", 0, 0.1327, 0.4639], ["O", "4a", 0, 0.189, 0.0786], ["O", "4a", 0, 0.2202, 0.8257], ["O", "4a", 0, 0.4395, 0.4065]], "relaxed_in": "r²SCAN", "starting_structure": "a calculated one from the Alexandria database"}, "values": {"refractive_index_at_long_wavelengths": 2.07, "electronic_permittivity": 4.31, "refractive_index_at_589_nm": 2.17, "refractive_index_at_589_nm_by_polarisation": {"along a": 2.16, "along b": 2.21, "along c": 2.15}, "birefringence_at_long_wavelengths": 0.042, "birefringence_at_589_nm": 0.061, "abbe_number": null, "onset_of_direct_absorption_at_1_per_μm_eV": 2.69, "onset_above_band_gap_eV": 0.2, "onset_of_direct_absorption_at_10_per_μm_eV": 3.43, "direct_absorption_at_589_nm_per_μm": 0, "efficiency_of_an_ideal_solar_cell_0.5_μm_thick_by_direct_absorption_percent": 9.0}, "ground_state": {"method": "r²SCAN", "program": "dft", "energy_above_hull_meV_per_atom": 27, "magnetic_order": "none"}, "notes_on_the_results": {"notes": ["Every transition is moved up by 0.95 eV, which makes the least direct gap 2.49 eV, as in HSE06. That is also its band gap.", "The transition across r²SCAN's least direct gap, at Γ, is weak: its Kane energy 2|p|²/m is 0.13 eV, as a mean over polarisations (0.00 along a, 0.00 along b and 0.38 along c). The first transition at that point whose mean Kane energy is 1 eV or more lies 0.22 eV higher.", "Some polarisation reaches 1 per μm at 2.63 eV, and at 2.75 eV all of them do, a spread of 0.12 eV. By axis, it is first reached at 2.75 eV along a, 2.68 eV along b and 2.63 eV along c.", "Up to 9 eV, the mean ε₂, smoothed by 0.1 eV, has a peak of 1.9 at 5.4 eV.", "The mean index rises by 0.1210 from 656 to 486 nm, for an Abbe number of 9.7, which doesn't count, since the crystal absorbs at or near those wavelengths.", "Sunlight (AM1.5G) offers 6.4 mA/cm² above the band gap of 2.49 eV, of which a film 500 nm thick on a mirror, with no reflection at its front, absorbs 4.5. With only the radiative loss of a perfect absorber with that gap, a film's efficiency would be 9.0%."]}, "run_times": {"this_property": ["HSE06 single point with band energies (18 atoms, 40 k-points, bands at 5 k-points): 56 s on 16 vCPUs (Intel Xeon).", "r²SCAN single point with independent-particle optics (18 atoms, 81 k-points, 166 bands, k·p interpolation between the k-points): 2.7 min on 4 vCPUs (Intel Xeon).", "r²SCAN single point with independent-particle optics (18 atoms, 81 k-points, 1 k-point for the optics, 58 empty bands): 76 s on 4 vCPUs (Intel Xeon).", "Together these used 31 vCPU-minutes."]}}